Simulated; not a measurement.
{"material": "amorphous C₆₀H₄₀ at 2.467 g/cm³", "nominal_atomic_percent": {"C": 60.0, "H": 40.0}, "how_its_cells_were_made": "Learned potentials (NEPs) cooled 6 melts of about 140 atoms (starting temperature 4000 K) at 8.8 to 35 K/ps, at the stated density. Of several coolings of each, the amorphous one of lowest energy was annealed by the learned potential PET-MAD. The amorphous ones were 6 from NEP89. VASP, in r²SCAN+rVV10 without spin, then relaxed each glass's atoms at 0 K. Springs hindered gas molecules from forming while it was hot. The density is an input. So fast a quench leaves far more dangling bonds than a real film has, and the composition may really crystallise or unmix.", "cell": "Number 5 of 6. One cell's values scatter about the glass's.", "atoms_in_the_cell": {"C": 84, "H": 56}, "structure": {"method": "A learned potential's quench, last relaxed in r²SCAN+rVV10 by our DFT code.", "cubic_cell_side_angstrom": 8.951, "positions_angstrom": {"C": [[1.3, 6.33, 8.95], [7.34, 0.33, 4.86], [6.16, 3.75, 1.81], [5.34, 5.9, 4.26], [2.1, 8.7, 8.72], [7.7, 2.85, 3.93], [0.75, 2.85, 7.65], [5.42, 5.03, 8.88], [6.85, 7.38, 1.05], [0.98, 4.95, 6.44], [5.18, 2.96, 0.98], [8.31, 6.66, 7.31], [0.03, 4.81, 3.29], [8.02, 2.32, 2.58], [6.04, 6.04, 7.96], [6.76, 8.48, 7.87], [1.47, 2.82, 1.52], [0.04, 1.95, 8.62], [5.64, 0.47, 7.57], [5.05, 1.53, 1.48], [4.53, 4.87, 4.02], [0.95, 4.1, 1.1], [2.66, 7.24, 6.48], [6.0, 6.85, 3.34], [2.69, 0.36, 4.18], [7.64, 2.48, 0.16], [4.7, 7.76, 8.91], [0.09, 7.5, 2.04], [7.94, 4.28, 4.2], [0.88, 1.61, 0.86], [1.8, 4.4, 5.27], [1.56, 0.6, 4.88], [0.15, 3.96, 7.2], [6.58, 6.28, 2.05], [5.49, 3.52, 8.51], [7.23, 1.0, 2.52], [0.39, 6.32, 6.26], [2.16, 2.69, 7.19], [6.03, 0.79, 5.07], [3.64, 6.79, 0.03], [5.65, 1.39, 6.4], [5.77, 1.2, 2.71], [5.8, 5.15, 1.45], [3.64, 2.6, 5.2], [4.37, 5.5, 1.76], [2.21, 2.98, 5.64], [4.77, 4.34, 6.33], [5.18, 1.09, 3.93], [6.81, 2.38, 6.71], [8.31, 7.39, 0.84], [7.77, 0.12, 3.53], [7.54, 7.86, 6.76], [4.57, 3.76, 4.98], [0.49, 1.95, 2.25], [0.71, 8.63, 5.66], [6.12, 7.35, 8.71], [4.45, 3.33, 7.39], [3.27, 0.56, 8.22], [7.6, 3.3, 1.52], [2.48, 6.76, 3.88], [8.64, 8.07, 3.22], [1.6, 4.96, 0.3], [2.9, 4.53, 8.8], [3.1, 3.58, 7.9], [4.37, 8.65, 7.74], [1.36, 7.47, 6.2], [8.28, 8.76, 5.84], [1.2, 2.02, 5.09], [4.26, 2.06, 6.51], [3.69, 4.8, 2.84], [8.91, 6.83, 8.7], [1.71, 0.41, 1.01], [7.27, 5.6, 7.23], [2.36, 7.24, 8.92], [8.65, 4.43, 1.76], [1.44, 4.53, 3.77], [6.89, 3.17, 8.01], [3.94, 7.99, 6.44], [3.15, 8.05, 3.51], [3.71, 1.52, 4.08], [3.98, 5.4, 0.27], [2.39, 5.51, 3.09], [7.81, 4.36, 7.79], [2.98, 1.42, 7.1]], "H": [[2.85, 6.22, 6.74], [4.17, 5.23, 6.44], [0.95, 6.87, 2.11], [4.7, 7.32, 6.06], [8.06, 4.69, 8.79], [6.88, 3.1, 5.91], [4.62, 8.36, 0.86], [7.02, 4.84, 4.07], [4.01, 1.3, 1.64], [1.73, 3.58, 3.38], [5.48, 7.77, 3.11], [0.35, 2.05, 5.74], [8.89, 5.89, 3.3], [8.16, 2.25, 4.67], [5.63, 1.18, 8.37], [8.79, 1.01, 8.08], [1.77, 5.13, 7.16], [7.08, 5.5, 6.17], [5.94, 3.59, 2.86], [6.8, 7.41, 6.09], [7.51, 5.93, 2.4], [4.18, 7.96, 3.81], [2.52, 2.72, 1.71], [7.71, 1.78, 6.62], [5.41, 0.81, 0.78], [5.8, 4.61, 6.4], [3.91, 8.78, 5.7], [4.2, 3.35, 1.16], [0.91, 2.41, 4.14], [0.08, 7.58, 4.08], [1.16, 8.67, 1.64], [7.09, 1.6, 0.4], [8.33, 5.33, 1.29], [6.66, 2.65, 4.05], [8.78, 6.34, 5.33], [6.51, 8.28, 1.52], [1.27, 8.77, 8.03], [7.45, 0.59, 1.55], [3.63, 1.18, 0.06], [7.48, 0.03, 8.5], [4.31, 6.54, 2.04], [2.01, 5.72, 2.11], [3.47, 2.07, 3.17], [5.79, 5.93, 5.23], [0.93, 1.22, 2.91], [8.24, 4.4, 5.22], [2.52, 0.79, 6.37], [2.56, 0.67, 1.61], [6.84, 7.18, 3.91], [5.3, 6.27, 7.22], [2.72, 4.96, 5.35], [3.48, 3.76, 2.61], [1.47, 6.97, 4.18], [3.19, 8.2, 2.43], [2.97, 6.47, 4.79], [5.5, 3.26, 4.74]]}}, "density": {"method": "It's an input.", "g_per_cm3": 2.47}, "pressure": {"method": "The static pressure at that density, in r²SCAN+rVV10 by our DFT code.", "known_error": "It was within 1.5 GPa of VASP's in 19 films. It depends on the quench, and isn't a prediction of a deposited film's stress.", "caution": "Some of these results are doubtful; see the notes after them.", "gpa": 26.5, "notes_on_the_results": {"caution": ["At this density the quenched network is strongly compressed, so the values below aren't those of a film that is free of stress."]}}, "thermal_conductivity": {"method": "Calculated by the harmonic theory of Allen and Feldman, in r²SCAN+rVV10 without spin, by our plane-wave PAW DFT code. That relaxed the cell's atoms again at its volume, to 0.003 eV/Å, and found its force constants by perturbation theory, at 500 eV and the k-point (¼, ¼, ¼). They were interpolated to 4×4×4 wavevectors. The long-ranged forces of the Born charges are left out in this cell, where the filled and empty levels at that k-point, which may be a defect's, lie within 0.5 eV, and the levels there are smeared by 0.05 eV. A mode's diffusivity sums its couplings to the others by the heat flux, and we gave that sum's delta function a Gaussian's standard deviation of 2.8 meV, which is four spacings of the lower half of the modes. The modes have Bose–Einstein statistics, and the structure is frozen at every temperature. Anharmonicity, the long free paths of sound waves, any electrons' heat and a film's interfaces are left out.", "known_error": "It failed its check, and can read far too low. For 17 films of silicon nitride, silicon and carbon at room temperature, it gave a median 0.7 of the measured value, and 0.4 to 1.0 for eight in ten. It told them apart no better than one constant does. Hydrogenated silicon came out at a third of the measured value, and a bulk diamond-like carbon at under a tenth. Three carbon films read 0.8 to 1.5 at room temperature, and 0.4 to 0.9 at 100 K.", "cautions": ["Some of these results are doubtful; see the notes after them."], "at_300_k_w_per_m_k": 1.58, "along_x_y_and_z_at_300_k_w_per_m_k": [1.79, 1.59, 1.37], "by_temperature_w_per_m_k": {"100 K": 0.406, "150 K": 0.739, "200 K": 1.06, "250 K": 1.34, "300 K": 1.58, "400 K": 1.96, "500 K": 2.23, "600 K": 2.41}, "notes_on_the_results": {"cautions": ["In this cell, halving or doubling the Gaussian changes the value at 100 K by 28%."]}}, "run_times": ["r²SCAN+rVV10 relaxation, perturbation theory and Allen–Feldman sums in our DFT code (140 atoms): 446 s on 16 vCPUs (AMD EPYC)."]}